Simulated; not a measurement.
{"formula": "CaPd2F11", "space_group": "I4/mcm", "property": "phonon spectrum", "method": {"name": "harmonic phonons by finite displacements in r²SCAN", "program": "Our DFT code for the forces and phonopy 4.13 for the interpolation, with our own scripts for the force constants and sums", "known_error": "In our tests of r²SCAN, 11 of 136 crystals with a measured structure had an imaginary mode, and in 7 crystals whose lowest mode was at 20i to 73i cm⁻¹, VASP's lay within 9 cm⁻¹ of it."}, "notes": ["The electrons are smeared by 0.15 eV, which weakens any anomaly that comes from the Fermi surface.", "The zone's boundary is listed only where a wave doubles the cell.", "r²SCAN can invent an imaginary mode in a magnetic metal: in our test it gave a stable ferromagnet (hcp Co) a large one, in two programs.", "The k-points can move a metal's low modes far: in our tests a denser mesh raised one by half in one metal, and made a large imaginary one real in another.", "The spectrum is that of this magnetic state, and weak moments that the real metal lacks could hide an instability.", "A negative frequency is an imaginary one.", "Wavevectors q are in the reciprocal axes of the conventional cell.", "The remaining notes are on the crystal's structure and ground state.", "Without a U, r²SCAN can turn an insulating oxide or halide with moments into a metal.", "r²SCAN can give a metal moments that are too large, or that the real one lacks, and can choose the wrong order."], "caution": "Some of these results are doubtful; see the notes after them.", "values": {"has_imaginary_modes": null, "highest_frequency_cm-1": 701, "optical_frequencies_at_gamma_cm-1": [-12, 44, 62, 62, 70, 74, 74, 74, 96, 99, 99, 99, 107, 130, 131, 131, 138, 138, 145, 153, 160, 167, 175, 182, 182, 188, 188, 188, 198, 207, 207, 215, 215, 229, 232, 232, 233, 236, 241, 241, 245, 251, 251, 251, 252, 252, 263, 267, 280, 280, 289, 289, 291, 293, 294, 299, 299, 305, 314, 467, 467, 519, 527, 532, 532, 538, 538, 580, 591, 591, 595, 600, 601, 601, 603, 604, 604, 697, 698, 698, 698], "frequencies_at_zone_boundary_cm-1": {"q = (0, 0, 1)": [-28, 40, 40, 51, 51, 64, 64, 73, 76, 81, 96, 99, 99, 100, 100, 126, 128, 128, 131, 132, 142, 142, 154, 163, 172, 177, 177, 177, 180, 180, 192, 200, 214, 214, 214, 219, 219, 220, 220, 221, 235, 237, 237, 242, 248, 252, 252, 254, 260, 260, 274, 274, 274, 285, 285, 293, 294, 303, 303, 303, 305, 308, 467, 467, 531, 532, 532, 538, 539, 543, 543, 547, 574, 577, 597, 597, 599, 599, 657, 660, 696, 698, 699, 699], "q = (1/2, 1/2, 0)": [-5, 44, 50, 61, 61, 63, 66, 66, 67, 80, 83, 86, 87, 90, 92, 104, 136, 137, 138, 141, 149, 151, 151, 160, 164, 168, 171, 178, 179, 181, 192, 199, 211, 212, 216, 226, 229, 231, 236, 237, 238, 238, 239, 240, 241, 244, 247, 249, 250, 252, 279, 281, 281, 285, 285, 288, 292, 297, 303, 304, 307, 309, 468, 468, 526, 532, 533, 533, 540, 541, 546, 556, 584, 585, 596, 596, 612, 617, 631, 631, 697, 698, 698, 699], "q = (1/2, 0, 1/2)": [38, 38, 56, 56, 62, 62, 67, 67, 77, 77, 81, 81, 93, 93, 101, 101, 123, 123, 144, 144, 147, 147, 155, 155, 170, 170, 177, 177, 184, 184, 192, 192, 209, 209, 219, 219, 229, 229, 233, 233, 236, 236, 240, 240, 243, 243, 252, 252, 258, 258, 274, 274, 281, 281, 287, 287, 296, 296, 301, 301, 312, 312, 468, 468, 524, 524, 536, 536, 542, 542, 555, 555, 582, 582, 601, 601, 604, 604, 636, 636, 695, 695, 701, 701]}, "dispersion_cm-1": {"(ζ, 0, 0)": {"ζ = 0": [-12, 0, 0, 0, 44, 62, 62, 70, 74, 74, 74, 96, 99, 99, 99, 107, 130, 131, 131, 138, 138, 145, 153, 160, 167, 175, 182, 182, 188, 188, 188, 198, 207, 207, 215, 215, 229, 232, 232, 233, 236, 241, 241, 245, 251, 251, 251, 252, 252, 263, 267, 280, 280, 289, 289, 291, 293, 294, 299, 299, 305, 314, 467, 467, 519, 527, 532, 532, 538, 538, 580, 591, 591, 595, 600, 601, 601, 603, 604, 604, 697, 698, 698, 698], "ζ = 1/2*": [33, 35, 38, 53, 60, 65, 67, 72, 79, 79, 82, 90, 91, 94, 101, 102, 123, 125, 134, 143, 152, 154, 154, 158, 162, 164, 177, 179, 186, 187, 191, 193, 207, 211, 215, 225, 228, 229, 229, 233, 236, 238, 239, 240, 240, 246, 251, 255, 257, 258, 272, 277, 279, 282, 286, 289, 295, 297, 301, 302, 310, 314, 467, 467, 523, 532, 532, 533, 539, 541, 552, 562, 584, 585, 598, 600, 600, 601, 638, 640, 695, 695, 700, 701], "ζ = 1": [-28, 40, 40, 51, 51, 64, 64, 73, 76, 81, 96, 99, 99, 100, 100, 126, 128, 128, 131, 132, 142, 142, 154, 163, 172, 177, 177, 177, 180, 180, 192, 200, 214, 214, 214, 219, 219, 220, 220, 221, 235, 237, 237, 242, 248, 252, 252, 254, 260, 260, 274, 274, 274, 285, 285, 293, 294, 303, 303, 303, 305, 308, 467, 467, 531, 532, 532, 538, 539, 543, 543, 547, 574, 577, 597, 597, 599, 599, 657, 660, 696, 698, 699, 699]}, "(ζ, ζ, 0)": {"ζ = 0": [-12, 0, 0, 0, 44, 62, 62, 70, 74, 74, 74, 96, 99, 99, 99, 107, 130, 131, 131, 138, 138, 145, 153, 160, 167, 175, 182, 182, 188, 188, 188, 198, 207, 207, 215, 215, 229, 232, 232, 233, 236, 241, 241, 245, 251, 251, 251, 252, 252, 263, 267, 280, 280, 289, 289, 291, 293, 294, 299, 299, 305, 314, 467, 467, 519, 527, 532, 532, 538, 538, 580, 591, 591, 595, 600, 601, 601, 603, 604, 604, 697, 698, 698, 698], "ζ = 1/4*": [7, 31, 32, 51, 54, 65, 65, 68, 77, 80, 84, 86, 88, 93, 97, 98, 126, 136, 137, 139, 148, 151, 154, 158, 159, 168, 180, 183, 184, 188, 192, 193, 207, 209, 214, 226, 228, 229, 231, 233, 239, 240, 240, 243, 245, 247, 250, 251, 251, 259, 271, 282, 283, 283, 286, 288, 292, 296, 301, 301, 307, 314, 467, 467, 521, 530, 532, 532, 539, 540, 561, 570, 588, 589, 597, 597, 609, 613, 621, 621, 695, 697, 698, 700], "ζ = 1/2": [-5, 44, 50, 61, 61, 63, 66, 66, 67, 80, 83, 86, 87, 90, 92, 104, 136, 137, 138, 141, 149, 151, 151, 160, 164, 168, 171, 178, 179, 181, 192, 199, 211, 212, 216, 226, 229, 231, 236, 237, 238, 238, 239, 240, 241, 244, 247, 249, 250, 252, 279, 281, 281, 285, 285, 288, 292, 297, 303, 304, 307, 309, 468, 468, 526, 532, 533, 533, 540, 541, 546, 556, 584, 585, 596, 596, 612, 617, 631, 631, 697, 698, 698, 699]}, "(0, 0, ζ)": {"ζ = 0": [-12, 0, 0, 0, 44, 62, 62, 70, 74, 74, 74, 96, 99, 99, 99, 107, 130, 131, 131, 138, 138, 145, 153, 160, 167, 175, 182, 182, 188, 188, 188, 198, 207, 207, 215, 215, 229, 232, 232, 233, 236, 241, 241, 245, 251, 251, 251, 252, 252, 263, 267, 280, 280, 289, 289, 291, 293, 294, 299, 299, 305, 314, 467, 467, 519, 527, 532, 532, 538, 538, 580, 591, 591, 595, 600, 601, 601, 603, 604, 604, 697, 698, 698, 698], "ζ = 1/2*": [-16, 38, 38, 49, 57, 57, 66, 76, 77, 80, 81, 81, 92, 98, 98, 113, 129, 129, 129, 138, 145, 145, 161, 163, 165, 173, 173, 176, 188, 188, 188, 200, 210, 210, 214, 217, 226, 226, 227, 227, 239, 239, 239, 240, 248, 251, 251, 257, 257, 260, 271, 277, 277, 287, 287, 292, 293, 299, 301, 301, 305, 311, 468, 468, 526, 527, 527, 535, 546, 550, 550, 553, 583, 583, 589, 592, 612, 612, 636, 638, 697, 698, 699, 699], "ζ = 1": [-28, 40, 40, 51, 51, 64, 64, 73, 76, 81, 96, 99, 99, 100, 100, 126, 128, 128, 131, 132, 142, 142, 154, 163, 172, 177, 177, 177, 180, 180, 192, 200, 214, 214, 214, 219, 219, 220, 220, 221, 235, 237, 237, 242, 248, 252, 252, 254, 260, 260, 274, 274, 274, 285, 285, 293, 294, 303, 303, 303, 305, 308, 467, 467, 531, 532, 532, 538, 539, 543, 543, 547, 574, 577, 597, 597, 599, 599, 657, 660, 696, 698, 699, 699]}}, "density_of_states": {"bin_width_cm-1": 40, "percent_of_modes": [2, 10, 7, 9, 10, 13, 11, 12, 0, 0, 0, 2, 0, 9, 5, 4, 1, 5], "percent_imaginary": 0.2}, "mean_frequency_cm-1": null, "zero_point_energy_meV_per_atom": null, "vibrational_entropy_J_per_K_mol_atoms": null, "isochoric_heat_capacity_J_per_K_mol_atoms": null}, "structure": {"cell": {"a": 8.757, "c": 10.24}, "sites": [["Ca", "4a", 0, 0, 0.25], ["Pd", "8h", 0.162, 0.662, 0], ["F", "4d", 0, 0.5, 0], ["F", "8h", 0.309, 0.809, 0], ["F", "32m", 0.0568, 0.2261, 0.3692]], "relaxed_in": "r²SCAN", "starting_structure": "a calculated one from the Alexandria database"}, "ground_state": {"method": "r²SCAN", "program": "our DFT code", "energy_above_hull_meV_per_atom": 31, "magnetic_order": "ferromagnetic", "kind_of_order_is_decided_in_this_method": false}, "notes_on_the_results": {"notes": ["The force constants are from frozen waves at 4 distinct wavevectors, on a superlattice that is at least 16 Å across. The softest waves were calculated again with more k-points. One more wave was calculated, where the interpolation was imaginary. 2 further waves were calculated apart, and the interpolation doesn't use them.", "It isn't settled whether any mode is imaginary. The lowest calculated mode is 28i cm⁻¹ at the zone-boundary point q = (0, 0, 1). That mode's stiffness is within the calculation's noise of zero. It has 94% of its kinetic energy on F. F moves furthest.", "The sums over the modes don't count as values, since they need every mode to be real, which is in doubt. With every imaginary mode, which is 0.2% of all, taken as a real one of the same size, the sums over the zone give a mean frequency of 290 cm⁻¹, a zero-point energy of 53.9 meV per atom, and at 298 K an entropy of 25.6 and a heat capacity of 20.5 J/(K·mol of atoms). The lowest gap in the spectrum runs from 200 to 206 cm⁻¹.", "It's calculated as a metal, without LO–TO splitting, so if the real crystal has a gap, the top of each band of modes may be too low.", "The forces are those of its calculated ferromagnetic order at 0 K.", "The dispersion's lines are in the reciprocal axes of the conventional cell, and run from Γ up to the wave that doubles the primitive cell. A point with * is interpolated, which is least sure for the lowest branches, and can make a real mode imaginary. Here the interpolation may well make the lowest modes too soft.", "The remaining notes are on the crystal's structure and ground state.", "The magnetic order is undecided, since the lowest states are too close to rank with confidence.", "The ground state's Fermi level lies about 0.2 eV below a gap of about 1.6 eV, with 2 holes between them for every 28 atoms."]}, "run_times": {"this_property": ["Our DFT code, r²SCAN single point, 99 runs (spin-polarised): from 19 s (28 atoms, 108 k-points) to 7.5 min (140 atoms, 25 k-points) on 16 vCPUs, summing to 4.8 h.", "Our DFT code, r²SCAN single point, 31 runs (spin-polarised): from 3.7 min (168 atoms, 18 k-points) to 9.3 min (168 atoms, 32 k-points) on 32 vCPUs, summing to 3.1 h.", "phonopy, phonon spectrum and thermal properties from given force constants (28 atoms): 3 s on 4 vCPUs (AMD EPYC).", "phonopy, phonon density of states from given force constants (28 atoms): 2 s on 4 vCPUs (AMD EPYC).", "phonopy, phonon dispersion from given force constants (28 atoms): 2 s on 4 vCPUs (AMD EPYC).", "Together these used 176 vCPU-hours."]}}